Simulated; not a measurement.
{"formula": "MnS2", "space_group": "Pa-3", "property": "the elastic constants, and the bulk, shear and Young's moduli", "method": {"name": "small strains, starting from the crystal as relaxed in r²SCAN+D4", "program": "our DFT code", "run_in": "r²SCAN+D4", "as_run": ["Our DFT code strained the relaxed crystal, in r²SCAN+D4."], "in_general": "The cell is strained slightly along each independent direction, its atoms are relaxed, and the elastic constants are read from the stresses, in the ground state's own method and magnetic order. The moduli are Hill's means for a dense polycrystal at 0 K. They say how a perfect crystal gives at first, and nothing of when it yields or breaks. Our DFT code, VASP or ABINIT gives the forces and stresses, and our own scripts fit the constants to them. Outside our DFT code they also relax the atoms, and they correct VASP's stress for its cutoff."}, "notes": ["Our DFT code strained the relaxed crystal, in r²SCAN+D4."], "values": {"bulk_modulus_in_GPa": 68, "shear_modulus_in_GPa": 41, "Young's_modulus_in_GPa": 102}, "structure": {"cell": {"a": 6.024}, "sites": [["Mn", "4a", 0, 0, 0], ["S", "8c", 0.4, 0.4, 0.4]], "relaxed_in": "r²SCAN+D4", "starting_structure": "a measured one from the Crystallography Open Database"}, "notes_on_the_results": {"notes": ["Elastic constants in GPa (atoms relaxed under strains of about 1%, averaged over magnetic domains): C₁₁ = 127, C₁₂ = 37.9, C₄₄ = 38.2.", "A polycrystal, by Hill's mean: bulk modulus 67.6 GPa, shear modulus 40.6 GPa, Young's modulus 102 GPa, Poisson's ratio 0.25.", "A scan of these strained cells with the program dftd4 found no sharp step in D4."]}, "run_times": {"this_calculation": ["Our DFT code, r²SCAN+D4 relaxation in a fixed cell for the elastic constants, 7 runs (24 atoms, 48 k-points, spin-polarised): from 41 s (2 steps) to 2.9 min (5 steps) on 16 vCPUs, summing to 12 min.", "dftd4, D4 dispersion coefficients under strain (24 atoms): 1 s on 4 vCPUs (AMD EPYC).", "Together these used 3.1 vCPU-hours."]}}